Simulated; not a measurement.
{"formula": "La9Ni5O19", "space_group": "Fmm2", "property": "electric field gradients and quadrupole couplings", "method": {"name": "r²SCAN+U (U = 2.4 eV on Ni)", "program": "our DFT code", "known_error": "In our tests on 74 crystals, none a known magnet or with a U, 83 quadrupole couplings lay typically 10% from the measured ones, but small ones can be far off, and in four salts with nearly degenerate d orbitals Fe's Mössbauer splittings were mostly 1.6 to 3 times too large."}, "notes": ["The gradients are for atoms at rest. Vzz is the tensor's principal value of largest size. A coupling is the size of eQVzz/h, for the isotope's tabulated quadrupole moment Q (Stone, IAEA, INDC(NDS)-0833, 2021). A site's number counts its element's sites in the structure's order.", "The gradients are those of the magnetic state, whose order, uneven filling of the orbitals or slight distortion can give a site a gradient or an asymmetry that the structure's symmetry forbids. Where it makes a site's atoms differ, the largest is given. An NQR line leaves out the hyperfine field of that order, which would split it.", "The remaining notes are on the crystal's structure and ground state.", "In our tests on oxides of divalent Mn or Ni, the gap in r²SCAN with a U was mostly too narrow, by up to 1.8 eV.", "r²SCAN+U can choose the wrong magnetic order, or give one to a crystal that really has none."], "caution": "Some of these results are doubtful; see the notes after them.", "structure": {"cell": {"a": 5.441, "b": 27.926, "c": 12.404}, "sites": [["La", "4a", 0, 0, 0], ["La", "8c", 0, 0.0906, 0.4573], ["La", "8c", 0, 0.1042, 0.7362], ["La", "8c", 0, 0.1993, 0.2372], ["La", "8c", 0, 0.2018, 0.9632], ["Ni", "4a", 0, 0, 0.6105], ["Ni", "8c", 0, 0.0986, 0.1069], ["Ni", "8c", 0, 0.199, 0.5946], ["O", "4a", 0, 0, 0.4477], ["O", "8b", 0.25, 0.25, 0.1097], ["O", "8c", 0, 0.0825, 0.9209], ["O", "8c", 0, 0.1149, 0.2755], ["O", "8c", 0, 0.1908, 0.7749], ["O", "8c", 0, 0.2118, 0.4216], ["O", "16e", 0.2335, 0.0497, 0.617], ["O", "16e", 0.2488, 0.1475, 0.581]], "relaxed_in": "r²SCAN+U (U = 2.4 eV on Ni)", "starting_structure": "a calculated one from the Materials Project"}, "values": {"sites": {"La1": {"Vzz_1e21_V_per_m2": -19.7, "asymmetry": 0.62, "Vzz_axis": "along b", "isotope": "139La", "quadrupole_coupling_size_MHz": 98.4, "highest_NQR_line_MHz": 20.2}, "La2": {"Vzz_1e21_V_per_m2": -12.6, "asymmetry": 0.18, "Vzz_axis": "towards a neighbouring O", "isotope": "139La", "quadrupole_coupling_size_MHz": 62.7, "highest_NQR_line_MHz": 13.4}, "La3": {"Vzz_1e21_V_per_m2": -13.9, "asymmetry": 0.31, "Vzz_axis": "at 35° to its shortest bond (to O)", "isotope": "139La", "quadrupole_coupling_size_MHz": 69.4, "highest_NQR_line_MHz": 14.7}, "La4": {"Vzz_1e21_V_per_m2": -18.3, "asymmetry": 0.09, "Vzz_axis": "at 43° to its shortest bond (to O)", "isotope": "139La", "quadrupole_coupling_size_MHz": 91.3, "highest_NQR_line_MHz": 19.5}, "La5": {"Vzz_1e21_V_per_m2": -15.0, "asymmetry": 0.02, "Vzz_axis": "at 36° to its shortest bond (to O)", "isotope": "139La", "quadrupole_coupling_size_MHz": 74.9, "highest_NQR_line_MHz": 16.1}, "Ni1": {"Vzz_1e21_V_per_m2": 0.39, "asymmetry": 0.62, "isotope": "61Ni", "quadrupole_coupling_size_MHz": 1.52, "highest_NQR_line_MHz": 0.81}, "Ni2": {"Vzz_1e21_V_per_m2": 7.08, "asymmetry": 0.05, "isotope": "61Ni", "quadrupole_coupling_size_MHz": 27.7, "highest_NQR_line_MHz": 13.9}, "Ni3": {"Vzz_1e21_V_per_m2": 8.6, "asymmetry": 0.04, "isotope": "61Ni", "quadrupole_coupling_size_MHz": 33.7, "highest_NQR_line_MHz": 16.8}, "O1": {"Vzz_1e21_V_per_m2": 4.25, "asymmetry": 0.41, "isotope": "17O", "quadrupole_coupling_size_MHz": 2.63, "highest_NQR_line_MHz": 0.765}, "O2": {"Vzz_1e21_V_per_m2": 4.21, "asymmetry": 0.07, "isotope": "17O", "quadrupole_coupling_size_MHz": 2.6, "highest_NQR_line_MHz": 0.78}, "O3": {"Vzz_1e21_V_per_m2": -1.51, "asymmetry": 0.41, "isotope": "17O", "quadrupole_coupling_size_MHz": 0.937, "highest_NQR_line_MHz": 0.273}, "O4": {"Vzz_1e21_V_per_m2": -2.9, "asymmetry": 0.12, "isotope": "17O", "quadrupole_coupling_size_MHz": 1.8, "highest_NQR_line_MHz": 0.537}, "O5": {"Vzz_1e21_V_per_m2": -0.74, "asymmetry": 0.81, "isotope": "17O", "quadrupole_coupling_size_MHz": 0.46, "highest_NQR_line_MHz": 0.125}, "O6": {"Vzz_1e21_V_per_m2": -1.49, "asymmetry": 0.34, "isotope": "17O", "quadrupole_coupling_size_MHz": 0.924, "highest_NQR_line_MHz": 0.271}, "O7": {"Vzz_1e21_V_per_m2": 9.91, "asymmetry": 0.23, "isotope": "17O", "quadrupole_coupling_size_MHz": 6.13, "highest_NQR_line_MHz": 1.82}, "O8": {"Vzz_1e21_V_per_m2": 4.66, "asymmetry": 0.28, "isotope": "17O", "quadrupole_coupling_size_MHz": 2.89, "highest_NQR_line_MHz": 0.853}}}, "ground_state": {"method": "r²SCAN+U", "program": "our DFT code", "energy_above_hull_meV_per_atom": 66, "magnetic_order": "antiferromagnetic"}, "notes_on_the_results": {"notes": ["The gradient at Ni1, Ni2 and Ni3 is less sure than the known error says. In our repeats of gradients over 0.3 × 10²¹ V/m² that passed our other checks, our DFT code's and VASP's sizes differed by over a quarter at 17 of 48 sites of Ni and 12 of 44 of Ir, against 4% of all others.", "Where the asymmetry is near 1, Vzz's sign and axis say little.", "The remaining notes are on the crystal's structure and ground state.", "Against the structure on which the magnetic orders were first compared, the lowest one's relaxation shifts atoms by up to 0.07 Å.", "The electrons with a U may settle in several states, and this is the lowest that a search found in this cell."]}, "run_times": {"this_property": ["Our DFT code, r²SCAN+U single point with electric field gradients (66 atoms, 120 k-points, spin-polarised): 19 min on 16 vCPUs (AMD EPYC)."]}}